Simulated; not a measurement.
{"formula": "SrMgPaN3", "space_group": "P2_1/m", "property": "orbital make-up of the electronic states", "method": {"name": "r²SCAN, with Löwdin's projections of the states", "program": "our DFT code", "known_error": "In our tests on 61 crystals, our DFT code and VASP agreed within 0.05 eV on a centre and 1 point on a share nine times in ten, but another choice of orbitals often changes a share by 10 to 60% of itself, and typically moves a centre by 0.1 eV, or by 0.3 for an early metal's d and 0.7 for a metal's p."}, "notes": ["Our DFT code projects the states on free atoms' orbitals, made orthogonal by Löwdin's method, and our own script averages over energy, so counts and shares are approximate.", "A shell's centre is the mean energy of the middle 80% of its filled states, over all its element's atoms, and its marks are the means around their 10% and 90% points. Its count includes its share of the bonds, so a formally empty shell has one too.", "What a shell has below the lowest energy that is counted, as in the 2s bands of N, O and F, is left out, so its count can be short.", "Energies are from the valence-band top, and states are counted down to −12 eV. A shell may have gaps between its marks, so its centre is a mean and needn't be a level. Weight in a distant band can pull a mark far out, and the centre too.", "In reality the 5f states of Pa are much changed by spin–orbit coupling and by correlation, which are left out, so their figures are only a rough guide.", "The shares of the highest filled and the lowest empty state are means over any states that are degenerate with them. Those within 0.3 eV can differ, since a flatter band nearby can outweigh that state.", "The rest of the states lies in shells that aren't named, such as most elements' outer s, or in no orbital, as between the atoms. Most metals' empty p shells aren't projected on, so their neighbours' counts and shares take in part of that weight.", "The empty d shell of Sr is projected on for the shares, and not for the counts.", "The d shells of Sr and Pa are wide enough to take in part of the neighbours' states, so their weight in the filled states can be too high.", "The remaining notes are on the crystal's structure and ground state.", "Few compounds of Pa have been made, so a missing competing phase is likelier than usual.", "The gap in r²SCAN is typically 20 to 30% too narrow, by our tests.", "With spin–orbit coupling a gap in r²SCAN is usually too narrow, so it needn't be nearer the real one than the gap without."], "values": {"filled_shells": {"Pa 6d": {"electrons_per_atom": 2.2, "centre_eV": -2.39, "lower_mark_eV": -7.4, "upper_mark_eV": -0.8}, "Pa 5f": {"electrons_per_atom": 1.6, "centre_eV": -1.07, "lower_mark_eV": -4.4, "upper_mark_eV": -0.3}, "N 2p": {"electrons_per_atom": 4.3, "centre_eV": -1.47, "lower_mark_eV": -3.0, "upper_mark_eV": -0.4}}, "shares_within_0.3_eV_of_the_valence_band_top_percent": {"N 2p": 71, "Pa 5f": 15, "Sr 4d": 4, "Pa 6d": 2, "the rest": 8}, "shares_within_0.3_eV_of_the_conduction_band_bottom_percent": {"Pa 5f": 63, "Sr 4d": 20, "Pa 6d": 10, "N 2p": 3, "the rest": 4}, "shares_of_the_highest_filled_state_percent": {"N 2p": 74, "Pa 5f": 11, "Sr 4d": 3, "Pa 6d": 1, "the rest": 11}, "shares_of_the_lowest_empty_state_percent": {"Pa 5f": 72, "Sr 4d": 17, "N 2p": 3, "Pa 6d": 2, "the rest": 6}}, "structure": {"cell": {"a": 6.387, "b": 3.627, "c": 8.922, "beta": 102.19}, "sites": [["Sr", "2e", 0.1444, 0.25, 0.1927], ["Mg", "2e", 0.8365, 0.25, 0.4431], ["Pa", "2e", 0.368, 0.25, 0.8327], ["N", "2e", 0.043, 0.25, 0.6588], ["N", "2e", 0.5473, 0.25, 0.2853], ["N", "2e", 0.707, 0.25, 0.0083]], "relaxed_in": "r²SCAN", "starting_structure": "a calculated one from the Alexandria database"}, "ground_state": {"method": "r²SCAN", "program": "our DFT code", "energy_above_hull_meV_per_atom": 69, "magnetic_order": "none"}, "run_times": {"this_property": ["Our DFT code, r²SCAN single point with density of states, 2 runs (12 atoms, 84 k-points, 945-point k-mesh for the density of states): 27 to 43 s each on 16 vCPUs (Intel Xeon).", "Of these, the runs added for the analysis of the shells (methods run: r²SCAN) used 7.2 vCPU-minutes.", "Of these, the runs added for the analysis of the band edges (methods run: r²SCAN) used 11 vCPU-minutes.", "A calculation may also rest on runs that weren't added for it."]}}